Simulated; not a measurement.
{"formula": "BaPd2InSn", "space_group": "P4/nmm", "property": "plasma frequency and Fermi velocity", "method": {"name": "r²SCAN", "program": "The DFT code and BoltzTraP2 26.3.1", "known_error": "In our tests on 28 metals, its plasma frequencies missed the measured ones by 13% in the median and were mostly too high, most of all in the magnets Fe and FeSn, at 1.7 and 2.6 times the measured."}, "notes": ["BoltzTraP2 interpolated the bands from 228 irreducible k-points. The sums over the Fermi surface are at 300 K, without spin–orbit coupling. The plasma frequency is Drude's, unscreened. All electrons are taken to have one mean free path λ, which isn't calculated. Correlations that make electrons heavier are left out."], "structure": {"origin_choice": 2, "cell": {"a": 4.765, "c": 10.845}, "sites": [["Ba", "2c", 0.25, 0.25, 0.2433], ["Pd", "2a", 0.75, 0.25, 0], ["Pd", "2c", 0.25, 0.25, 0.6322], ["In", "2b", 0.75, 0.25, 0.5], ["Sn", "2c", 0.25, 0.25, 0.8838]], "relaxed_in": "r²SCAN", "starting_structure": "a calculated one from the Open Quantum Materials Database"}, "values": {"plasma_frequency_eV": 4.23, "rms_fermi_velocity_1e5_m_per_s": 5.16, "resistivity_times_mean_free_path_1e-16_ohm_m2": 15.2, "lowest_plasma_frequency_eV": 3.44, "highest_plasma_frequency_eV": 4.57, "resistivity_times_mean_free_path_along_best_axis_1e-16_ohm_m2": 12.4, "resistivity_times_mean_free_path_along_worst_axis_1e-16_ohm_m2": 27.3}, "ground_state": {"method": "r²SCAN", "program": "dft", "energy_above_hull_meV_per_atom": 6, "magnetic_order": "none"}, "notes_on_the_results": {"notes": ["The plasma frequency is 4.57 eV in the ab plane and 3.44 along c, with a root mean square of 4.23. On their own k-mesh, these sums have 0.63 states per eV and atom at the Fermi level.", "The resistivity times λ is 12.4 × 10⁻¹⁶ Ω m² in the ab plane and 27.3 along c, with a harmonic mean of 15.2."]}, "run_times": {"this_property": ["r²SCAN single point with band energies (10 atoms, 192 k-points, bands at 40 k-points): 23 s on 4 vCPUs (AMD EPYC).", "r²SCAN single point with band energies, 4 runs (10 atoms, 192 k-points): from 12 s (bands at 92 k-points) to 18 s (bands at 320 k-points) on 16 vCPUs (AMD EPYC), summing to 62 s.", "BoltzTraP2, band interpolation and Boltzmann transport, 3 runs (10 atoms, 8 bands): from 4 s (40 irreducible k-points) to 5 s (228 irreducible k-points) on 4 vCPUs (AMD EPYC), summing to 14 s.", "Together these used 19 vCPU-minutes."]}}